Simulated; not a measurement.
{"material": "amorphous SiO₂/largely crystalline HfO₂ with an oxide layer of 75% Ba and 25% La", "family": "dipole layers between amorphous silica and largely crystalline hafnia", "design": {"dopant": "Ba", "codopant": "La", "share": 25}, "added_cations_1e14_per_cm2": {"Ba": 5.44, "La": 1.81}, "method": "Learned potentials made this structure. NEP89 quenched the two films, and PET-MAD relaxed them, and then, with every mass set to 25 u, melted the middle of the stack at 5000 K, held it at 3200 K for 4.5 ps, cooled it to 1400 K in 9 ps and then to 100 K, and relaxed it. r²SCAN at 500 eV (PAW, Γ point, dipole correction) then relaxed it for up to 12 steps, towards 0.12 eV/Å. Atoms tagged 0 stayed where the potentials put them, and those tagged 2 moved as one body. The undoped stacks' and crystalline oxides' values were calculated beforehand in the DFT code, with the same PAW files. A threshold shift is the vacuum step of a blank, which is the same stack with a layer of HfO₂, less this stack's.", "check_against_measurements": "This method missed its check: for six elements, differences between mean shifts were 0.32 V off, where 0.25 was allowed and predicting no change gives 0.44. That supports a large change's direction, and not its size. The other quantities are unchecked. No measured shift was compared for Ba.", "limits": "There is no silicon channel, gate metal or fixed charge, and the layer was put at the interface by hand. The potentials have no explicit long-range electrostatics. PET-MAD's energies favour large dipoles more than r²SCAN's do, so it probably exaggerates differences between layers. The slab's free faces can set its gap. The melt's height is fixed by an assumed volume for each oxide, which the added thickness mostly repeats.", "note": "This is one small glass. Its step scatters from glass to glass by 0.6 to 1.2 V, depending on the layer, so only the mean of many is a prediction. A state's shares are as the DFT code divides it among the atoms, and another division would give other shares.", "zero_of_the_shifts": "The blank only adds HfO₂ to HfO₂, which should shift nothing, yet its vacuum step lies 0.26 ± 0.05 V from that of the stack with no layer, for an unknown cause. So the zero of these shifts is unsure by about that much, and those from the blank were mostly more negative than the measured ones.", "threshold_shift_of_all_cells_V": {"mean": -1.266, "standard_error": 0.076, "cells": 128, "mean_from_the_stack_with_no_layer": -1.001}, "r2SCAN": {"vacuum_step_hafnia_less_silica_eV": 0.664, "slab_gap_eV": 3.356, "highest_filled_state_shares": {"O": 0.96, "Si": 0.0, "Hf": 0.04, "Ba": 0.0, "La": 0.0}, "lowest_empty_state_shares": {"O": 0.13, "Si": 0.01, "Hf": 0.0, "Ba": 0.02, "La": 0.83}, "threshold_shift_V": -2.324, "largest_force_left_eV_per_angstrom": 0.116, "dopants": {"Ba": {"effective_coordination_number": 5.29, "oxygen_bond_angstrom": 2.659, "share_of_its_oxygens_on_Si": 0.45, "share_of_its_oxygens_on_Hf": 0.71}, "La": {"effective_coordination_number": 4.23, "oxygen_bond_angstrom": 2.318, "share_of_its_oxygens_on_Si": 0.67, "share_of_its_oxygens_on_Hf": 0.44}}, "Si_O_Si_bridges": 41, "oxygens_on_one_Si": 14, "O_O_bonds": 0}, "structure_from_the_learned_potentials": {"cell_angstrom": [10.5, 10.5, 30.0], "elements": "O O O O O O Si O O O O Si O Si O O O O O O Si Si O O O Si O O Si Si O O Si O O O Si Si O O O Si O Si O Si O O O O O Si Si Si O O Si Si O Si O Si O Si O O O Si O O O Si O Hf Hf O O Hf O Hf Hf O O Hf O O Hf O O O O O Hf Hf Hf O O O O O O Hf O Hf O O O Hf O Hf O Hf Hf Hf O O Hf O O O O O O Hf O O O O O O O O Hf O O O Hf Hf O O Hf Hf O O O Ba Ba O Ba La O La O O O O O Ba Ba Ba O", "tags": "01110010100100101010101110010100001011001011010001100111001001001101110112221122112222222111111122212222122211122111112121111222112112212122211111111111111111111", "positions_angstrom": [[5.513, 0.102, 5.731], [9.811, 0.635, 10.063], [10.454, 6.445, 12.322], [5.99, 7.04, 10.594], [1.048, 9.253, 6.495], [4.401, 6.578, 8.619], [4.304, 3.635, 9.888], [0.268, 1.223, 5.69], [7.322, 0.486, 16.1], [9.171, 1.807, 7.676], [7.974, 6.078, 5.562], [0.145, 2.839, 15.603], [6.774, 4.021, 6.54], [9.333, 6.546, 8.304], [6.164, 1.211, 13.766], [2.059, 8.61, 8.808], [9.938, 8.834, 11.32], [5.366, 3.629, 8.622], [9.31, 6.662, 9.924], [2.837, 3.448, 9.182], [5.044, 7.755, 9.545], [8.251, 4.642, 6.34], [4.302, 5.01, 10.74], [5.034, 6.356, 12.896], [10.017, 1.449, 16.11], [6.03, 10.327, 8.745], [4.247, 4.987, 6.577], [6.404, 0.269, 10.24], [10.263, 1.562, 8.829], [2.432, 8.731, 10.341], [8.074, 7.434, 7.749], [4.642, 2.486, 6.323], [9.298, 1.867, 6.056], [9.106, 3.44, 5.618], [10.499, 0.611, 12.589], [2.879, 0.58, 6.23], [6.313, 1.569, 15.389], [1.478, 6.12, 11.871], [4.71, 0.629, 8.204], [7.489, 8.835, 5.635], [0.608, 2.706, 14.042], [4.408, 0.924, 6.614], [2.003, 7.452, 11.148], [0.176, 2.285, 12.554], [7.22, 0.104, 7.692], [3.823, 6.002, 13.96], [5.75, 8.758, 8.508], [9.016, 5.047, 7.73], [2.831, 7.26, 6.674], [1.478, 2.5, 11.503], [1.733, 10.074, 10.936], [1.318, 0.357, 6.61], [1.547, 7.996, 7.401], [1.51, 3.491, 10.193], [2.41, 5.847, 13.12], [1.366, 4.99, 10.722], [7.268, 7.373, 6.315], [4.265, 6.544, 6.997], [6.742, 4.673, 11.569], [5.257, 3.793, 7.009], [1.049, 0.831, 8.147], [5.573, 5.737, 11.503], [5.643, 7.14, 6.355], [7.098, 10.354, 6.08], [4.736, 2.441, 10.868], [4.061, 8.804, 10.434], [0.276, 7.023, 7.683], [0.114, 10.267, 11.214], [8.078, 7.293, 12.416], [0.195, 3.044, 9.322], [8.124, 0.929, 5.418], [9.312, 7.309, 11.463], [1.753, 9.331, 15.857], [0.547, 1.694, 24.151], [0.548, 6.949, 24.15], [5.8, 2.847, 24.573], [4.809, 1.555, 16.021], [0.483, 5.293, 17.076], [9.301, 8.099, 24.574], [9.298, 9.534, 23.046], [0.567, 3.314, 20.504], [9.371, 9.428, 20.839], [2.292, 8.097, 24.576], [7.547, 6.95, 24.155], [7.547, 0.445, 22.565], [4.047, 0.445, 22.563], [2.298, 4.283, 23.053], [5.798, 8.098, 24.582], [9.298, 5.656, 24.523], [6.373, 5.015, 18.424], [7.506, 0.801, 19.474], [3.461, 8.935, 17.929], [8.7, 0.82, 17.675], [0.491, 0.157, 20.374], [7.515, 9.255, 19.814], [0.877, 6.716, 15.773], [7.551, 3.171, 22.758], [4.048, 5.696, 22.568], [0.551, 5.688, 22.57], [5.912, 8.209, 18.659], [0.549, 3.162, 22.76], [4.047, 6.947, 24.154], [5.795, 0.407, 24.52], [2.296, 9.532, 23.044], [4.185, 0.696, 19.508], [0.548, 8.412, 22.751], [2.3, 5.654, 24.524], [5.799, 4.287, 23.049], [8.312, 9.343, 17.945], [7.86, 4.595, 17.09], [5.761, 9.36, 20.912], [5.797, 9.535, 23.05], [9.301, 4.285, 23.052], [6.03, 6.518, 19.623], [3.583, 5.839, 17.375], [1.852, 1.747, 20.314], [2.851, 5.449, 19.188], [5.868, 3.149, 20.8], [2.296, 2.844, 24.581], [1.482, 6.799, 18.344], [4.048, 3.17, 22.764], [7.074, 5.904, 15.866], [2.412, 4.2, 20.993], [3.95, 2.404, 20.455], [4.05, 6.845, 20.052], [9.296, 0.404, 24.518], [4.048, 8.418, 22.765], [0.547, 0.438, 22.566], [9.226, 4.207, 20.899], [9.713, 1.77, 20.668], [7.546, 5.697, 22.57], [1.412, 3.432, 16.432], [7.824, 2.606, 20.329], [9.298, 2.846, 24.578], [5.796, 5.656, 24.522], [3.753, 3.571, 18.864], [7.548, 1.701, 24.147], [2.522, 7.664, 16.62], [7.547, 8.419, 22.763], [2.296, 0.402, 24.517], [4.047, 1.697, 24.149], [4.016, 9.19, 19.825], [2.187, 9.448, 20.77], [7.705, 7.245, 20.241], [6.893, 3.089, 15.752], [8.14, 4.99, 13.652], [10.134, 6.854, 20.281], [0.956, 4.425, 18.923], [6.196, 8.313, 16.177], [4.994, 0.634, 12.016], [8.336, 2.88, 18.362], [4.662, 3.937, 16.593], [4.106, 4.569, 14.569], [3.781, 7.244, 15.017], [0.042, 0.312, 18.475], [9.256, 5.791, 17.847], [9.365, 3.02, 12.07], [2.5, 0.85, 17.214], [10.181, 8.959, 14.922], [7.679, 2.905, 10.191], [9.603, 4.114, 15.821]]}, "structure_after_r2SCAN": {"cell_angstrom": [10.5, 10.5, 30.0], "elements": "O O O O O O Si O O O O Si O Si O O O O O O Si Si O O O Si O O Si Si O O Si O O O Si Si O O O Si O Si O Si O O O O O Si Si Si O O Si Si O Si O Si O Si O O O Si O O O Si O Hf Hf O O Hf O Hf Hf O O Hf O O Hf O O O O O Hf Hf Hf O O O O O O Hf O Hf O O O Hf O Hf O Hf Hf Hf O O Hf O O O O O O Hf O O O O O O O O Hf O O O Hf Hf O O Hf Hf O O O Ba Ba O Ba La O La O O O O O Ba Ba Ba O", "tags": "01110010100100101010101110010100001011001011010001100111001001001101110112221122112222222111111122212222122211122111112121111222112112212122211111111111111111111", "positions_angstrom": [[5.513, 0.102, 5.731], [9.806, 0.595, 10.017], [10.5, 6.462, 12.276], [6.009, 6.997, 10.605], [1.048, 9.253, 6.495], [4.401, 6.578, 8.619], [4.31, 3.606, 9.89], [0.268, 1.223, 5.69], [7.159, 0.014, 15.937], [9.171, 1.807, 7.676], [7.974, 6.078, 5.562], [0.036, 2.204, 15.524], [6.774, 4.021, 6.54], [9.333, 6.546, 8.304], [6.382, 0.933, 13.504], [2.059, 8.61, 8.808], [9.976, 8.742, 11.042], [5.366, 3.629, 8.622], [9.27, 6.564, 9.919], [2.837, 3.448, 9.182], [5.079, 7.734, 9.554], [8.251, 4.642, 6.34], [4.354, 4.973, 10.749], [4.974, 6.319, 12.912], [9.865, 0.796, 15.901], [6.03, 10.327, 8.745], [4.247, 4.987, 6.577], [6.367, 0.231, 10.246], [10.263, 1.562, 8.829], [2.463, 8.672, 10.337], [8.074, 7.434, 7.749], [4.642, 2.486, 6.323], [9.298, 1.867, 6.056], [9.106, 3.44, 5.618], [10.456, 0.472, 12.496], [2.879, 0.58, 6.23], [6.242, 1.114, 15.149], [1.507, 6.059, 11.844], [4.71, 0.629, 8.204], [7.489, 8.835, 5.635], [0.686, 2.339, 14.024], [4.408, 0.924, 6.614], [2.117, 7.366, 11.143], [0.227, 2.108, 12.511], [7.22, 0.104, 7.692], [3.813, 5.686, 13.913], [5.75, 8.758, 8.508], [9.016, 5.047, 7.73], [2.831, 7.26, 6.674], [1.516, 2.402, 11.466], [1.757, 10.005, 10.933], [1.318, 0.357, 6.61], [1.547, 7.996, 7.401], [1.515, 3.439, 10.19], [2.379, 5.657, 13.097], [1.341, 4.936, 10.707], [7.268, 7.373, 6.315], [4.265, 6.544, 6.997], [6.81, 4.677, 11.663], [5.257, 3.793, 7.009], [1.049, 0.831, 8.147], [5.61, 5.699, 11.547], [5.643, 7.14, 6.355], [7.098, 10.354, 6.08], [4.735, 2.402, 10.849], [4.086, 8.779, 10.427], [0.276, 7.023, 7.683], [0.121, 10.179, 11.124], [8.167, 7.352, 12.462], [0.196, 3.032, 9.32], [8.124, 0.929, 5.418], [9.33, 7.289, 11.418], [1.499, 8.672, 15.79], [0.463, 0.791, 23.988], [0.464, 6.046, 23.986], [5.716, 1.944, 24.409], [4.641, 0.944, 15.478], [0.398, 4.604, 17.037], [9.217, 7.195, 24.41], [9.214, 8.63, 22.882], [0.462, 2.462, 20.382], [9.257, 8.585, 20.629], [2.208, 7.193, 24.412], [7.463, 6.047, 23.991], [7.463, -0.459, 22.401], [3.963, -0.459, 22.399], [2.214, 3.38, 22.889], [5.714, 7.195, 24.418], [9.214, 4.753, 24.359], [5.983, 4.489, 17.886], [7.394, 0.049, 19.334], [3.249, 8.266, 17.843], [8.54, 0.216, 17.534], [0.361, -0.671, 20.195], [7.408, 8.502, 19.59], [0.562, 6.099, 15.747], [7.467, 2.268, 22.594], [3.964, 4.792, 22.404], [0.467, 4.784, 22.406], [5.732, 7.574, 18.419], [0.465, 2.258, 22.597], [3.963, 6.043, 23.99], [5.711, -0.497, 24.356], [2.212, 8.628, 22.881], [4.124, -0.017, 19.352], [0.464, 7.508, 22.588], [2.216, 4.751, 24.36], [5.715, 3.384, 22.885], [8.126, 8.705, 17.657], [7.704, 4.059, 16.866], [5.684, 8.517, 20.739], [5.713, 8.632, 22.887], [9.217, 3.382, 22.888], [5.828, 5.844, 19.294], [2.822, 4.878, 17.085], [1.736, 0.925, 20.034], [2.639, 4.674, 19.098], [5.763, 2.457, 20.631], [2.212, 1.94, 24.417], [1.273, 6.173, 18.376], [3.964, 2.266, 22.6], [7.426, 5.609, 15.693], [2.352, 3.322, 20.827], [3.849, 1.7, 20.284], [3.894, 6.092, 19.801], [9.212, -0.499, 24.354], [3.964, 7.515, 22.601], [0.463, -0.466, 22.403], [9.118, 3.352, 20.758], [9.604, 0.932, 20.517], [7.462, 4.794, 22.406], [1.272, 2.665, 16.464], [7.712, 1.844, 20.206], [9.214, 1.943, 24.414], [5.712, 4.753, 24.359], [3.666, 2.866, 18.692], [7.464, 0.797, 23.984], [2.238, 7.04, 16.599], [7.463, 7.515, 22.6], [2.212, -0.502, 24.353], [3.963, 0.793, 23.985], [3.901, 8.505, 19.708], [2.083, 8.664, 20.63], [7.521, 6.472, 19.947], [6.656, 2.626, 15.655], [8.524, 4.91, 13.575], [9.909, 5.968, 20.232], [0.785, 3.725, 18.907], [6.084, 7.856, 15.964], [4.857, 0.54, 12.04], [8.119, 2.209, 18.23], [4.278, 3.225, 16.331], [4.172, 4.2, 14.308], [3.713, 6.729, 15.154], [-0.123, -0.409, 18.287], [9.148, 4.969, 17.867], [9.46, 2.936, 12.059], [2.311, 0.146, 17.138], [9.758, 8.303, 15.18], [7.588, 2.706, 10.399], [9.495, 3.466, 15.72]]}, "run_times": ["melt and quench of 2 cells with the learned potential PET-MAD, 64 runs (161 atoms): 2,527 to 5,559 s each on 4 vCPUs (AMD EPYC, Intel Xeon).", "r²SCAN relaxation, 128 runs (161 atoms): 138 to 1,475 s each on 16 vCPUs (AMD EPYC, Intel Xeon).", "HSE06 single point, 4 runs (161 atoms): 414 to 770 s each on 16 vCPUs (AMD EPYC, Intel Xeon)."]}